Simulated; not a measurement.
{"formula": "SnPO3F", "space_group": "P2_1/c", "property": "Seebeck coefficient against doping and temperature", "of": {"carriers": "holes"}, "method": {"name": "Boltzmann equation at a constant relaxation time, on r²SCAN's bands with spin–orbit coupling and without rVV10", "program": "The DFT code and BoltzTraP2 26.3.1", "known_error": "In our only tests with gaps over 1 eV in r²SCAN, on three oxides and TiCoSb, whose gaps reach 2.2 eV, it fell short of all 14 measured coefficients, typically by a third. Our checks add no k-points between the lines that a note describes, so a value can occasionally be off by several times what they show, above all where many bands cross near an edge, as in a supercell."}, "notes": ["Each mass is that of one parabolic band with as many holes and the same conductivity or Seebeck coefficient.", "The values without an axis are for grains of all orientations side by side. In so low a symmetry the axes are the conductivity's principal ones, which are found anew at each doping and temperature.", "While one sign of carrier conducts, the coefficient depends on how the relaxation time changes with energy, and not on its length. The second set of values has scattering in proportion to the density of states, which in doped crystals missed measurements by more, nearly always falling short, and sometimes had the wrong sign.", "The highest power factor is sought among the dopings of 10¹⁷ to 10²¹ per cm³ that give the coefficient the carriers' own sign, and leave the Fermi level within 0.5 eV of the gap.", "Doping only moves the Fermi level in the static crystal's bands, which is crude at 10²¹ per cm³. Phonon drag and polarons are left out, and whether the crystal can be so doped or so heated isn't calculated.", "The remaining notes are on the crystal's structure and ground state.", "The gap in r²SCAN+rVV10 is typically 20 to 30% too narrow, by our tests."], "structure": {"cell": {"a": 4.623, "b": 12.443, "c": 6.099, "beta": 98.1}, "sites": [["Sn", "4e", 0.0289, 0.1249, 0.2655], ["P", "4e", 0.4029, 0.6483, 0.8419], ["O", "4e", 0.2132, 0.7302, 0.7071], ["O", "4e", 0.2401, 0.5752, 0.9829], ["O", "4e", 0.3138, 0.1948, 0.5387], ["F", "4e", 0.4998, 0.5718, 0.6614]], "relaxed_in": "r²SCAN+rVV10", "starting_structure": "a calculated one from the Materials Project"}, "values": {"net_doping_per_cm3": [1e+18, 1e+19, 1e+20, 1e+21], "seebeck_coefficient_microvolt_per_K": {"300 K": [566, 369, 185, 66], "600 K": [670, 472, 279, 116], "900 K": [726, 528, 332, 150]}, "seebeck_coefficient_with_scattering_by_density_of_states_microvolt_per_K": {"300 K": [508, 311, 130, 28], "600 K": [601, 403, 212, 70], "900 K": [661, 463, 269, 104]}, "seebeck_coefficient_by_axis_microvolt_per_K": {"best conducting": {"300 K": [566, 369, 185, 72], "600 K": [678, 480, 287, 121], "900 K": [734, 535, 339, null]}, "second": {"300 K": [570, 374, 190, 67], "600 K": [671, 473, 280, 118], "900 K": [726, 528, 332, 149]}, "third": {"300 K": [544, 347, 159, 3], "600 K": [616, 417, 221, 37], "900 K": [659, 460, 263, 79]}}, "conductivity_over_relaxation_time_1e18_per_ohm_m_s": {"300 K": [0.018, 0.18, 1.8, 15], "600 K": [0.016, 0.16, 1.6, 14], "900 K": [0.014, 0.14, 1.4, 13]}, "conductivity_over_relaxation_time_by_axis_1e18_per_ohm_m_s": {"best conducting": {"300 K": [0.025, 0.25, 2.4, 22], "600 K": [0.022, 0.22, 2.2, 20], "900 K": [0.021, 0.21, 2.0, null]}, "second": {"300 K": [0.024, 0.24, 2.4, 20], "600 K": [0.022, 0.22, 2.2, 19], "900 K": [0.02, 0.2, 2.0, 18]}, "third": {"300 K": [0.0058, 0.057, 0.53, 2.1], "600 K": [0.0038, 0.038, 0.35, 1.7], "900 K": [0.0025, 0.025, 0.24, 1.4]}}, "fermi_level_below_the_valence_band_top_eV": {"300 K": [-0.1, -0.04, 0.03, 0.17], "600 K": [-0.27, -0.15, -0.02, 0.15], "900 K": [-0.46, -0.28, -0.1, 0.12]}, "conductivity_mass_in_electron_masses": {"300 K": [1.5, 1.5, 1.6, 1.9], "600 K": [1.7, 1.7, 1.8, 2.1], "900 K": [2.0, 2.0, 2.0, 2.2]}, "seebeck_mass_in_electron_masses": {"300 K": [1.8, 1.8, 1.8, 2.3], "600 K": [2.0, 2.0, 2.0, 2.2], "900 K": [2.0, 2.0, 2.0, 2.0]}, "highest_power_factor_over_relaxation_time_1e10_W_per_m_K2_s": {"300 K": null, "600 K": 19, "900 K": 29}, "doping_at_that_power_factor_per_cm3": {"300 K": null, "600 K": 7e+20, "900 K": 9e+20}, "seebeck_coefficient_at_that_power_factor_microvolt_per_K": {"300 K": null, "600 K": 139, "900 K": 161}, "with_a_coefficient_of_at_least_100_microvolt_per_K": {"highest_power_factor_over_relaxation_time_1e10_W_per_m_K2_s": {"300 K": 6.8}, "doping_at_that_power_factor_per_cm3": {"300 K": 4e+20}, "seebeck_coefficient_at_that_power_factor_microvolt_per_K": {"300 K": 104}}, "gap_of_these_bands_eV": 3.72}, "ground_state": {"method": "r²SCAN+rVV10", "program": "dft", "energy_above_hull_meV_per_atom": 0, "magnetic_order": "none"}, "notes_on_the_results": {"notes": ["The bands have a gap of 3.72 eV, against a gap of 3.75 eV without spin–orbit coupling.", "The sums count the calculated bands' states within 1.2 eV of the band edges, with BoltzTraP2's limit on the Fermi function's argument (fd._FD_XMAX) set to 60. For the second set, our script finds the mean squared velocity at each energy in bins of 0.005 meV, on up to eight randomly shifted k-meshes.", "BoltzTraP2 interpolated the bands from 864 k-points that symmetry leaves distinct, and misses further points near the edges by about 1 meV. The crystal's lattice planes lie up to 12.4 Å apart, so each k-point near a band edge was put on a line of 16 across the zone, at right angles to those planes. As a check, the sums were repeated with lines of half as many, and with a Fourier series that is smoother from one line to the next, each time with other random shifts. That changes the given tables of Seebeck coefficients and conductivities by 5% or less, with a coefficient's size taken as at least 86 μV/K and at most 500. Any that it changes by over 5%, or doesn't give, is null, as is an axis's coefficient wherever its conductivity is. So is any mass or power factor that rests on one, or itself changes by over 10%, or whose best doping isn't settled."]}, "run_times": {"this_property": ["r²SCAN single point (24 atoms, 24 k-points): 14 s on 4 vCPUs (AMD EPYC).", "r²SCAN single point (24 atoms, 112 k-points): 11 s on 16 vCPUs (AMD EPYC).", "r²SCAN single point with band energies, 2 runs (24 atoms, 24 k-points): 7 s (bands at 24 k-points) and 13 s (bands at 92 k-points) on 16 vCPUs (AMD EPYC).", "r²SCAN+SOC single point with band energies, 7 runs (24 atoms, 24 k-points): from 37 s (bands at 44 k-points) to 9.0 min (bands at 171 k-points) on 16 vCPUs, summing to 24 min.", "BoltzTraP2, band interpolation and Boltzmann transport, 3 runs (24 atoms, 8 bands): from 13 s (465 irreducible k-points) to 30 s (864 irreducible k-points) on 4 vCPUs (AMD EPYC), summing to 70 s.", "Together these used 6.7 vCPU-hours."]}}